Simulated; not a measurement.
{"property": "how strain changes a hop's barrier", "host": "bixbyite In2O3", "formula": "In2O3", "defect": "an interstitial Li", "symbol": "Li_i", "method": "Plane-wave PAW DFT, in a supercell of 160 sites with one k-point away from Γ, Gaussian smearing of 0.01 eV and no symmetry, at 0 K and without vibrations, dispersion or spin–orbit coupling. The starts are the lowest form and the highest saddle of the lowest path for long-range travel that a search with elastic bands had found in r²SCAN, without strain and with an older build. r²SCAN relaxed the atoms to 0.005 eV/Å without strain, and to 0.01 at each strain of the series. The saddle, to twice those forces, came from a minimum-mode search that tested its curvature and order once but not its ends, and was mostly followed by relaxations across that mode and our own Newton steps along it. HSE06 and PBEsol each moved the atoms again, without strain. Each method has its own lattice and elastic constants, and its cutoff's middle is 570 eV in r²SCAN, 510 eV in HSE06 and 510 eV in PBEsol. Each relaxed cell was searched for lower electronic states. A strained one starts from the unstrained structure and magnetic order, so another form may come lower under strain. Dipoles come from the stress less the perfect supercell's, averaged over the defect's own symmetry. Charged formation energies have Kumagai and Oba's correction, with r²SCAN's static permittivity and its slope in the strain. Their dipoles take the band edge's own slope, in place of the program's estimated offset. A barrier is a plain difference of energies.", "known_error": "This kind missed its check against measurements. The main methods missed five measured migration volumes, all small, by 93% of their mean size on average. Only one was in a host with a gap, germanium, where r²SCAN has the right sign but over twice the size. No saddle's anisotropy was checked. A migration volume can depend on the supercell's size, mostly in oxides and Ge. In r²SCAN a larger supercell changed 13 of 77 migration volumes by over 10% and 0.5 Å³, with a median of 19% among those. Ten of them were among the 32 in oxides, and two among the five in Ge.", "definitions": "Strain and stress are positive in tension. The conventional cell's a lies along x and its b in the plane of x and y, and tensors are listed as xx, yy, zz, yz, xz and xy. The elastic dipole is minus the formation energy's slope in the strain, with the atoms' chemical potentials fixed. The relaxation volume is that energy's slope in the pressure, where 1 Å³ is 6.24 meV/GPa. It's the crystal's change of volume at a fixed number of sites. An atom's listed neighbours are only its nearest, and may leave out bonds that are over about a tenth longer. A charged defect's values depend on where its electrons go, and have the Fermi level tied to the valence band's top unless they name the conduction band. Where a strain splits either edge, dipoles and slopes take its mean. The barrier is the saddle's energy over the lowest form's, which needn't lie beside it, and leaves out the defect's formation. The migration dipole is the saddle's less the mean over the lowest form's orientations, and a positive migration volume means that pressure raises the barrier. Under biaxial strain the crystal is a film on the named plane with a free face, and under uniaxial stress a bar along the named direction with free sides, both by linear elasticity. Slopes are for the printed orientation under each equivalent plane or direction. The series takes at each sign the one that lowers the energy most, as if the defect could turn, and does so for the form and the saddle separately, so it gives the easiest copy of this hop, which needn't be enough for long-range travel. The barrier's slopes hold only while a strain splits the lowest form's orientations by less than kT.", "notes": ["This charge needn't be the stable one at a given Fermi level."], "host_crystal": {"space_group": "Ia-3", "a_b_c_Å": {"r²SCAN": [10.157, 10.157, 10.157], "HSE06": [10.139, 10.139, 10.139], "PBEsol": [10.161, 10.161, 10.161]}, "volume_per_atom_Å3": {"r²SCAN": 13.1, "HSE06": 13.03, "PBEsol": 13.11}, "bulk_modulus_GPa": {"r²SCAN": 169, "HSE06": 171, "PBEsol": 159}, "elastic_constants_in_r²SCAN_GPa": {"C11": 254, "C12": 127, "C44": 65}, "band_gap_eV": {"r²SCAN": 1.67, "HSE06": 2.64, "PBEsol": 1.04}, "gap_under_pressure_meV_per_GPa": {"r²SCAN": 33.7, "HSE06": 37.1, "PBEsol": 33.1}}, "lowest_form": {"charge": 1, "net_spin_μB": 0, "structure_in_r²SCAN": {"point_group_within_0.1_Å": "2", "in_words": "One Li lies between the sites, with 2 O at 1.81 Å, 2 O at 2.06 Å and 1 In at 2.54 Å.", "nearest_atoms_Å": ["Li 0.00 0.00 0.00", "O -0.95 -1.08 1.09", "O 0.95 -1.08 -1.09", "O 1.31 1.12 1.13", "O -1.31 1.12 -1.13", "In 0.00 2.54 0.00"]}, "Bader_charges_and_volumes_in_r²SCAN": "Li +0.87 e and 2.6 Å³; the perfect host's In +1.96 e and 12.3 Å³; the perfect host's O -1.30 e and 13.6 Å³", "elastic_dipole_eV": {"r²SCAN": [6.5, 5.9, 6.1, 0.0, -1.6, 0.0], "HSE06": [6.4, 5.7, 6.0, 0.0, -1.5, 0.0], "PBEsol": [6.3, 5.8, 6.0, 0.0, -1.5, 0.0]}, "relaxation_volume_Å3": {"r²SCAN": 5.9, "HSE06": 5.6, "PBEsol": 6.1}, "relaxation_volume_with_the_Fermi_level_at_the_conduction_band_Å3": {"r²SCAN": 11.3, "HSE06": 11.6, "PBEsol": 11.4}}, "saddle": {"charge": 1, "net_spin_μB": 0, "structure_in_r²SCAN": {"point_group_within_0.1_Å": "1", "in_words": "One Li lies between the sites, with 3 O at 1.81 to 1.86 Å and 3 In at 2.44 to 2.48 Å. The host's other largest moves are In by 0.30 Å.", "nearest_atoms_Å": ["Li 0.00 0.00 0.00", "O -1.69 -0.50 -0.41", "O 0.20 -0.51 1.75", "O 0.59 1.71 -0.46", "In -0.93 0.98 -2.03", "In 1.93 0.95 1.15", "In -0.84 -2.19 0.79"]}, "Bader_charges_and_volumes_in_r²SCAN": "Li +0.87 e and 2.8 Å³", "elastic_dipole_eV": {"r²SCAN": [5.7, 6.0, 5.2, -1.4, 2.9, 1.8], "HSE06": [5.2, 5.5, 4.7, -1.5, 2.8, 1.7], "PBEsol": [5.6, 5.9, 5.2, -1.3, 2.7, 1.7]}, "relaxation_volume_Å3": {"r²SCAN": 5.3, "HSE06": 4.8, "PBEsol": 5.6}, "relaxation_volume_with_the_Fermi_level_at_the_conduction_band_Å3": {"r²SCAN": 10.7, "HSE06": 10.8, "PBEsol": 10.9}}, "hop": {"largest_moves_between_its_ends": "Li by (1.2, -1.0, -1.3) Å", "barrier_eV": {"r²SCAN": 0.46, "HSE06": 0.49, "PBEsol": 0.43}, "migration_dipole_eV": {"r²SCAN": [-0.5, -0.2, -1.0, -1.4, 2.9, 1.8], "HSE06": [-0.8, -0.5, -1.3, -1.5, 2.8, 1.7], "PBEsol": [-0.4, -0.1, -0.8, -1.3, 2.7, 1.7]}, "migration_volume_Å3": {"r²SCAN": -0.5, "HSE06": -0.8, "PBEsol": -0.4}, "slopes_of_the_barrier": {"meV_per_%_of_biaxial_strain": {"(0 0 1)": {"r²SCAN": -3, "HSE06": 0, "PBEsol": -3}, "(0 1 0)": {"r²SCAN": 13, "HSE06": 16, "PBEsol": 11}, "(1 0 0)": {"r²SCAN": 7, "HSE06": 11, "PBEsol": 5}}, "meV_per_%_of_strain_under_uniaxial_stress": {"[1 1 0]": {"r²SCAN": -24, "HSE06": -23, "PBEsol": -24}, "[1 -1 0]": {"r²SCAN": 22, "HSE06": 23, "PBEsol": 21}, "[1 0 -1]": {"r²SCAN": 42, "HSE06": 43, "PBEsol": 40}, "[1 0 1]": {"r²SCAN": -34, "HSE06": -32, "PBEsol": -33}, "[0 1 -1]": {"r²SCAN": -16, "HSE06": -16, "PBEsol": -16}, "[0 1 1]": {"r²SCAN": 21, "HSE06": 23, "PBEsol": 20}}}, "classical_rates_with_an_assumed_prefactor_of_1e13_per_s": {"at_400_°C": {"log10_of_hops_per_s": {"r²SCAN": 9.6, "HSE06": 9.3, "PBEsol": 9.8}, "factor_at_1_GPa_of_pressure": {"r²SCAN": 1.1, "HSE06": 1.1, "PBEsol": 1.0}, "range_of_the_methods_in_decades": 0.5}}}, "agreement_of_the_methods": "Each of the defect's volumes and slopes has 3 methods. Of the 13 that aren't close to zero, they agree on every sign, and their range is a median 7% of the largest size.", "series_in_r²SCAN": {"hydrostatic_pressure": {"volume_change_%": [-1.5, 0.0, 1.5], "pressure_GPa": [2.63, 0.0, -2.44], "lowest_form": {"mean_distance_from_Li_to_its_2_nearest_O_Å": [1.805, 1.811, 1.817]}, "saddle": {"mean_distance_from_Li_to_its_3_nearest_O_Å": [1.813, 1.835, 1.858]}, "barrier_eV": [0.454, 0.461, 0.471]}, "biaxial_strain_on_(0 0 1)_unless_another_is_named": {"strain_%": [-2.0, -1.0, 0.0, 1.0, 2.0], "stress_GPa": [-5.35, -2.6, 0.0, 2.47, 4.81], "volume_change_per_unit_strain": 1.0, "lowest_form": {"plane": ["(1 0 0)", "(1 0 0)", null, "(0 1 0)", "(0 1 0)"], "mean_distance_from_Li_to_its_2_nearest_O_Å": [1.8, 1.806, 1.811, 1.816, 1.821]}, "saddle": {"plane": ["(0 1 0)", "(0 1 0)", null, "(0 0 1)", "(0 0 1)"], "mean_distance_from_Li_to_its_3_nearest_O_Å": [1.807, 1.82, 1.835, 1.847, 1.86]}, "barrier_eV": [0.438, 0.452, 0.461, 0.461, 0.454]}, "uniaxial_stress_along_[1 1 0]_unless_another_is_named": {"strain_%": [-1.0, 0.0, 1.0], "stress_GPa": [-1.76, 0.0, 1.7], "volume_change_per_unit_strain": 0.34, "lowest_form": {"direction": ["[1 0 1]", null, "[1 0 -1]"], "mean_distance_from_Li_to_its_2_nearest_O_Å": [1.811, 1.811, 1.815]}, "saddle": {"direction": ["[1 0 -1]", null, "[1 0 1]"], "mean_distance_from_Li_to_its_3_nearest_O_Å": [1.834, 1.835, 1.842]}, "barrier_eV": [0.438, 0.461, 0.451]}}, "run_times": ["r²SCAN relaxation and search for lower states of the perfect supercell, in the DFT code (160 atoms): 91 s on 16 vCPUs (AMD EPYC).", "r²SCAN relaxation and search for lower states, in the DFT code (161 atoms): 143 s on 16 vCPUs (AMD EPYC).", "r²SCAN relaxations and searches for lower states under strain of the perfect supercell, in the DFT code, 6 runs (160 atoms): 141 to 301 s each on 16 vCPUs (AMD EPYC).", "r²SCAN relaxations and searches for lower states under strain, in the DFT code (161 atoms): 918 s on 16 vCPUs (AMD EPYC).", "r²SCAN saddle search and search for lower states, in the DFT code (161 atoms): 535 s on 16 vCPUs (AMD EPYC).", "r²SCAN saddle searches and searches for lower states under strain, in the DFT code (161 atoms): 904 s on 16 vCPUs (AMD EPYC).", "HSE06 relaxation and search for lower states of the perfect supercell, in the DFT code (160 atoms): 33 s on one H200.", "HSE06 relaxation and search for lower states, in the DFT code (161 atoms): 38 s on one H200.", "HSE06 saddle search and search for lower states, in the DFT code (161 atoms): 34 s on one H200.", "PBEsol relaxation and search for lower states of the perfect supercell, in the DFT code (160 atoms): 94 s on 8 vCPUs (AMD EPYC).", "PBEsol relaxation and search for lower states, in the DFT code (161 atoms): 128 s on 8 vCPUs (AMD EPYC).", "PBEsol saddle search and search for lower states, in the DFT code (161 atoms): 276 s on 8 vCPUs (AMD EPYC)."]}